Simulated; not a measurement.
{"formula": "Na2Ta4O11", "space_group": "R-3c", "property": "relaxed structure and ground state", "method": {"name": "r²SCAN+D3", "program": "dft", "in_general": "The crystal is relaxed with density functional theory in a plane-wave PAW code, using r²SCAN+D3, with spin. That is r²SCAN, a meta-GGA functional, with the D3(BJ) correction for dispersion forces. DFT starts from a learned potential's guess (PET-MAD or PET-OMat) where that lies near the starting structure, and from the starting structure too where the guess goes far. A few collinear magnetic orders are tried wherever a moment survives, and the relaxation keeps the starting symmetry unless such an order lowers it. All this is at 0 K, for perfectly ordered crystals, without zero-point energy, spin–orbit coupling or a Hubbard U. D3 adds an attraction between pairs of atoms, whose strength goes by their elements and their numbers of neighbours. It is used with Becke–Johnson damping and without its three-body term. D4 has one, but its pair terms differ too, since they depend on charges and have other fitted numbers. In the binding between layers, chains or molecules, that difference outweighed the triples in about half of 38 crystals that we compared. For some elements the pairs' strength can change abruptly with the number of neighbours, which put steps of up to 75 meV per atom in the energies of their measured crystals as we scaled the cells. Such steps turned up with Cr, Mn, Fe, Co, Ni, Ge, Mo, Tc, Ru, Pd, In, Sn, W, Re, Tl and Pb, though seldom with some of them."}, "values": {"volume_Å3_per_atom": 11.92, "density_g_per_cm3": 7.75, "formation_energy_eV_per_atom": -3.012, "band_gap_eV": 4.04, "least_direct_gap_eV": 4.15, "magnetic_order": "none"}, "structure": {"cell": {"a": 6.194, "c": 36.585}, "sites": [["Na", "12c", 0, 0, 0.1661], ["Ta", "6b", 0, 0, 0], ["Ta", "18e", 0.3639, 0, 0.25], ["O", "12c", 0, 0, 0.0941], ["O", "18e", 0.7514, 0, 0.25], ["O", "36f", 0.0309, 0.2782, 0.5306]], "relaxed_in": "r²SCAN+D3", "starting_structure": "a measured one from the Crystallography Open Database", "before_relaxation": {"space_group": "R-3c", "cell": {"a": 6.198, "c": 36.56}, "sites": [["Na", "12c", 0, 0, 0.1676], ["Ta", "6b", 0, 0, 0], ["Ta", "18e", 0.3661, 0, 0.25], ["O", "12c", 0, 0, 0.0939], ["O", "18e", 0.75, 0, 0.25], ["O", "36f", 0.0327, 0.2723, 0.5309]]}}, "measured": ["Measured at 293 K: a = 6.198 Å and c = 36.560 Å (Revue de Chimie Minerale 22, 817, 1985; COD 1518102). The relaxed volume is 0.1% smaller. In the measured cell, the relaxed fractional coordinates put every atom within 0.06 Å of its measured place."], "notes_on_the_results": {"notes": ["Relaxed Na₂Ta₄O₁₁: space group R-3c, 34 atoms in the primitive cell, 11.92 Å³ per atom, 7.75 g/cm³", "Neighbours: Na has 7 O (3 at 2.45, 1 at 2.63 and 3 at 2.70 Å). Ta1 has 6 O at 1.98 Å [TaO₆ octahedron]. Ta2 has 7 O (6 at 1.96 to 2.02 and 1 at 2.40 Å) [TaO₇ pentagonal bipyramid]. O1 has 3 Ta at 2.02 Å and 1 Na at 2.63 Å. O2 has 3 Ta (2 at 2.00 and 1 at 2.40 Å, the nearest two 156° apart). O3 has 2 Ta at 1.96 and 1.98 Å (134° apart) and 2 Na at 2.45 and 2.70 Å. The shortest Ta–Ta distance is 3.42 Å, Na–Ta 3.58 Å and Na–Na 3.58 Å.", "Formation energy: −3.012 eV per atom, from bcc Na (space group Im-3m), bcc Ta (space group Im-3m) and O₂ molecules.", "Magnetism: no moments survive from a start with parallel spins.", "Band gap (r²SCAN+D3): 4.04 eV, indirect, from Γ to the zone-boundary point k = (0, 0.5, 1). The least direct gap is 4.15 eV, at the zone-boundary point k = (0, 0.5, 1). Here k is in the reciprocal axes of the conventional cell."]}, "run_times": {"this_calculation": ["The learned potential PET-MAD, first guess at the structure, which DFT may not use (34 atoms): 15 s on 4 vCPUs (AMD EPYC).", "r²SCAN+D3 single point (34 atoms, 32 k-points, spin-polarised): 25 s on 4 vCPUs (Intel Xeon).", "r²SCAN+D3 single point (34 atoms, 100 k-points): 5 s on 16 vCPUs (AMD EPYC).", "r²SCAN+D3 relaxation (34 atoms, 32 k-points, 6 steps): 7 s on 16 vCPUs (AMD EPYC).", "r²SCAN+D3 single point with band energies, 2 runs (34 atoms, 32 k-points): 11 s (bands at 21 k-points) and 21 s (bands at 39 k-points) on 16 vCPUs (Intel Xeon).", "s-dftd3, D3 dispersion energies at several volumes (34 atoms): 1 s on 4 vCPUs (Intel Xeon).", "Together these used 14 vCPU-minutes."]}}